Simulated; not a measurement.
{"material": "amorphous Zr₆₃Hf₂₅Ba₁₂ oxide", "family": "amorphous high-κ oxides", "design": {"base": "Zr", "second": "Hf", "second_percent": 25, "third": "Ba", "third_percent": 12, "fourth": null, "fourth_percent": 0, "nitrogen": 0}, "nominal_atomic_percent": {"Ba": 4.17, "Hf": 8.68, "O": 65.28, "Zr": 21.88}, "method": "The learned potential PET-MAD-S 1.6 cooled 6 melts of about 101 atoms (starting temperature 4200 to 4400 K) at 92 to 97 K/ps, with its pressure corrected to DFT's, to 45% of their starting temperature, and then to 300 K in a few ps. r²SCAN+rVV10 then relaxed each glass's atoms and volume at 0 K. Springs kept the hot anions from pairing. So fast a quench leaves more disorder than a real glass has, and the composition may really crystallise or unmix. VASP then calculated the cells in r²SCAN+rVV10 at one k-point, without spin. A cell counts as relaxed if no force is over 0.15 eV/Å. A learned potential proposes how the ions follow a strain or a field, and directions in which it slides are pinned. That can leave one cell's modulus a fifth too high. The moduli are Voigt's averages, an upper bound. Neighbours are counted within 1.32 times the cation's usual distance to its three nearest anions, and their means are over the cations. The mean bond length averages each kind of bond's median. The formation energy is from the elements' crystals and molecules, whose runs had their own cutoff and k-meshes, with no correction. The electrons' responses are plain r²SCAN's. The spectrum is of independent electrons on a finer mesh, with the empty bands raised by HSE06's shift. Tauc's line is fitted where α is 30,000 to 200,000 per cm, and no gap is given where it ends well below the cells' lowest transitions. The index is at 633 nm, from ε∞ in a finite field, with that spectrum's dispersion.", "check_against_measurements": {"summary": "Against measurements on dense films and bulk glasses of oxides and oxynitrides, this method's mean error, and its root-mean-square error in a change, were: density 1% low and 5% (45 cases); Young's modulus 18% low and 21% (29 cases); index 1% high and 3% (34 cases); dielectric constant κ 3% low and 37% (76 cases); Tauc gap 13% low and 23% (31 cases, and 1 with no value). Over amorphous materials of all sorts, they were 1% high and 2% for 50 bond lengths, and 1% high and 13% for 53 coordination numbers. No formation energy or thermal conductivity was compared.", "properties": {"density": {"bar": "met", "least_change_taken_as_resolved": "12%"}, "Young's modulus": {"bar": "missed, with an error in a change of 21% (23% among films), against a bar of 11% and 64% for predicting no change", "least_change_taken_as_resolved": "26%"}, "refractive index": {"bar": "missed, with an error in a change of 4.1% among films, against a bar of 3.5% and 19% for predicting no change", "least_change_taken_as_resolved": "7%"}, "dielectric constant κ": {"bar": "missed, with an error in a change of 37% (45% among films), against a bar of 15% and 90% for predicting no change", "least_change_taken_as_resolved": "57%"}, "Tauc gap": {"bar": "missed, with an error in a change of 23%, against a bar of 9% and 39% for predicting no change", "least_change_taken_as_resolved": "26%"}, "mean bond length": {"bar": "missed, with an error in a change of 2.7% among films, against a bar of 2% and 22% for predicting no change", "least_change_taken_as_resolved": "4%"}, "mean coordination number": {"bar": "missed, with an error in a change of 13% (15% among films), against a bar of 10% and 69% for predicting no change", "least_change_taken_as_resolved": "17%"}}}, "known_limit": "In the comparison with measurements, five of nine films with much La or Zr had a calculated κ of 1.6 to 1.8 times the measured one, though two of LaLuO₃ had a third too little. So a rise in κ that comes from adding either may not be real.", "density_g_per_cm3": {"mean": 6.358, "standard_error": 0.024, "cells": 6}, "youngs_modulus_gpa": {"mean": 114.673, "standard_error": 6.15, "cells": 6}, "refractive_index": {"mean": 2.099, "standard_error": 0.005, "cells": 4}, "static_dielectric_constant": {"mean": 21.097, "standard_error": 0.71, "cells": 4}, "tauc_gap_ev": {"mean": 5.173, "standard_error": 0.046, "cells": 4}, "mean_coordination": {"mean": 6.576, "standard_error": 0.063, "cells": 6}, "mean_bond_length_angstrom": {"mean": 2.235, "standard_error": 0.009, "cells": 6}, "formation_energy_ev_per_atom": {"mean": -3.643, "standard_error": 0.003, "cells": 6}, "reuss_lower_bound_on_youngs_modulus_gpa": 90.526, "neighbours": {"Ba": {"O": {"number": 8.68, "median_distance_angstrom": 2.867}}, "Hf": {"O": {"number": 6.34, "median_distance_angstrom": 2.109}}, "O": {"Ba": {"number": 0.549, "median_distance_angstrom": 2.867}, "Hf": {"number": 0.851, "median_distance_angstrom": 2.109}, "Zr": {"number": 2.096, "median_distance_angstrom": 2.121}}, "Zr": {"O": {"number": 6.273, "median_distance_angstrom": 2.121}}}, "spectrum": {"note": "Near and below the gap it includes the defect states that so fast a quench leaves.", "photon_energy_ev": [4.2, 4.7, 5.2, 5.7, 6.2, 6.7, 7.2, 7.7, 8.2], "epsilon_2": [0.0, 0.001, 0.04, 0.435, 1.503, 3.184, 4.454, 5.203, 5.437]}, "notes_on_the_results": {"remarks": ["HSE06's highest filled and lowest empty levels at Γ, which may be a defect's, lie 5.11, 4.80, 4.77, 5.21 eV apart in the cells. It puts the six levels on each side of the gap 1.11 eV further apart, on average, than r²SCAN does.", "Tauc's line is fitted to the cells' mean r²SCAN spectrum of independent electrons, raised by that much, where α is 30,000 to 200,000 cm⁻¹. α first reaches 10,000 cm⁻¹ at 5.35 eV and 100,000 cm⁻¹ at 6.00 eV.", "The cells' own indices are 2.098, 2.088, 2.098, 2.111, and those cells' mean density is 6.375 g/cm³."]}, "run_times": ["melt and quench on the learned potential PET-MAD-S 1.6 (with VASP's single points, to correct its pressure), 6 runs (100 to 101 atoms): 8,029 to 9,887 s each on 4 vCPUs (AMD EPYC).", "r²SCAN+rVV10 relaxation in VASP, 6 runs (100 to 101 atoms): 468 to 1,598 s each on 16 vCPUs (AMD EPYC, Intel Xeon).", "r²SCAN response to a field in VASP, 4 runs (100 to 101 atoms): 1,414 to 2,466 s each on 16 vCPUs (AMD EPYC, Intel Xeon).", "r²SCAN+rVV10 force constants in VASP, 4 runs (100 to 101 atoms): 752 to 1,263 s each on 16 vCPUs (AMD EPYC, Intel Xeon).", "r²SCAN+rVV10 elastic constants in VASP, 6 runs (100 to 101 atoms): 864 to 2,428 s each on 16 vCPUs (AMD EPYC, Intel Xeon).", "HSE06 levels in VASP, 4 runs (100 to 101 atoms): 285 to 498 s each on 16 vCPUs (AMD EPYC, Intel Xeon).", "r²SCAN optical spectrum in VASP, 4 runs (100 to 101 atoms): 747 to 1,215 s each on 16 vCPUs (AMD EPYC, Intel Xeon)."]}